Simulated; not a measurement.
{"material": "amorphous Sn₇₅Ga₁₇In₈ oxide", "family": "amorphous oxide semiconductors", "design": {"base": "Sn", "second": "In", "second_percent": 8, "third": "Ga", "third_percent": 17, "fourth": null, "fourth_percent": 0}, "nominal_atomic_percent": {"Ga": 5.91, "In": 2.78, "O": 65.22, "Sn": 26.09}, "method": "One cell of this glass, which learned potentials quenched from the melt and DFT then relaxed. One cell's values scatter about the glass's. Springs kept the hot anions from pairing. So fast a quench leaves more disorder than a real glass has, and the composition may really crystallise or unmix. VASP then calculated the cells in r²SCAN+rVV10 at one k-point, without spin. A cell counts as relaxed if no force is over 0.15 eV/Å. A learned potential proposes how the ions follow a strain or a field, and directions in which it slides are pinned. That can leave one cell's modulus a fifth too high. The moduli are Voigt's averages, an upper bound. Neighbours are counted within 1.32 times the cation's usual distance to its three nearest anions, and their means are over the cations. The mean bond length averages each kind of bond's median. The formation energy is from the elements' crystals and molecules, whose runs had their own cutoff and k-meshes, with no correction. The electrons' responses are plain r²SCAN's. ε∞ is from our DFT code, by perturbation theory on a 3×3×3 mesh, with the cells as VASP had relaxed them. The ions' part of κ is VASP's, with Born charges from a finite field at one k-point. The spectrum is VASP's, of independent electrons on a 3×3×3 mesh, with the empty bands raised by HSE06's shift. Tauc's line is fitted where α is 30,000 to 200,000 per cm, and no gap is given where it ends well below the cells' lowest transitions. The index is at 633 nm, from our DFT code's ε∞, with that spectrum's dispersion.", "check_against_measurements": {"summary": "Against measurements on dense films and bulk glasses of oxides and oxynitrides, this method's mean error, and its root-mean-square error in a change, were: density 1% low and 5% (45 cases); Young's modulus 18% low and 21% (29 cases); index 1% high and 3% (34 cases); dielectric constant κ 3% low and 37% (76 cases); Tauc gap 13% low and 23% (31 cases, and 1 with no value). Over amorphous materials of all sorts, they were 1% high and 2% for 50 bond lengths, and 1% high and 13% for 53 coordination numbers. No formation energy or thermal conductivity was compared. Those cases had ε∞ from VASP's finite field at one k-point, so the index and κ with our DFT code's ε∞ haven't been compared with measurements.", "properties": {"density": {"bar": "met", "least_change_taken_as_resolved": "12%"}, "Young's modulus": {"bar": "missed, with an error in a change of 21% (23% among films), against a bar of 11% and 64% for predicting no change", "least_change_taken_as_resolved": "26%"}, "refractive index": {"bar": "missed, with an error in a change of 4.1% among films, against a bar of 3.5% and 19% for predicting no change", "least_change_taken_as_resolved": "7%"}, "dielectric constant κ": {"bar": "missed, with an error in a change of 37% (45% among films), against a bar of 15% and 90% for predicting no change", "least_change_taken_as_resolved": "57%"}, "mean bond length": {"bar": "missed, with an error in a change of 2.7% among films, against a bar of 2% and 22% for predicting no change", "least_change_taken_as_resolved": "4%"}, "mean coordination number": {"bar": "missed, with an error in a change of 13% (15% among films), against a bar of 10% and 69% for predicting no change", "least_change_taken_as_resolved": "17%"}}}, "atoms_in_the_cell": {"Ga": 6, "In": 2, "O": 64, "Sn": 26}, "density_g_per_cm3": 5.864, "youngs_modulus_gpa": 88.269, "mean_coordination": 5.441, "mean_bond_length_angstrom": 2.038, "formation_energy_ev_per_atom": -1.73, "static_dielectric_constant": 12.825, "refractive_index": 2.038, "tauc_gap_ev": 2.404, "bulk_modulus_gpa": 83.591, "shear_modulus_gpa": 33.334, "electronic_dielectric_constant": 3.949, "hse06_gap_between_levels_at_gamma_ev": 2.31, "failures": [], "structure_from_the_learned_potential": {"cubic_cell_side_angstrom": 11.052, "positions_angstrom": {"Ga": [[0.637, 6.168, 8.915], [2.321, 3.523, 6.383], [5.954, 10.99, 5.273], [3.363, 10.763, 8.936], [2.766, 9.548, 4.618], [3.645, 7.931, 2.0]], "In": [[6.483, 5.835, 1.83], [2.401, 2.423, 1.418]], "O": [[8.657, 4.859, 5.741], [1.885, 10.465, 9.999], [2.987, 9.698, 7.528], [8.313, 9.779, 7.803], [4.607, 9.68, 5.097], [6.531, 6.48, 6.389], [4.367, 6.255, 1.624], [9.035, 3.478, 8.067], [0.849, 6.777, 7.145], [10.145, 1.363, 9.059], [6.408, 5.569, 10.791], [8.991, 1.073, 6.255], [4.08, 9.431, 1.154], [10.959, 10.217, 7.24], [3.527, 3.985, 7.685], [3.563, 6.786, 6.144], [10.266, 10.433, 4.219], [9.989, 4.488, 2.86], [5.534, 0.45, 6.98], [10.417, 5.454, 9.928], [7.875, 5.828, 8.377], [2.691, 3.204, 3.464], [7.358, 5.131, 3.59], [1.388, 8.672, 5.48], [6.433, 1.553, 0.304], [5.902, 3.627, 8.743], [0.805, 10.626, 1.273], [7.523, 10.117, 4.925], [0.686, 6.233, 3.538], [5.508, 1.408, 4.283], [7.507, 10.333, 10.443], [1.164, 7.91, 9.374], [4.123, 1.418, 2.05], [3.788, 3.711, 10.918], [6.256, 3.245, 6.115], [8.925, 7.894, 6.156], [5.977, 8.705, 7.599], [7.206, 1.38, 8.718], [8.984, 10.047, 1.92], [2.072, 5.211, 9.702], [8.103, 2.004, 3.157], [6.984, 8.428, 1.254], [5.009, 10.356, 9.718], [1.52, 4.428, 1.542], [1.611, 4.722, 5.276], [8.56, 6.094, 1.177], [5.887, 3.715, 1.759], [1.059, 2.922, 7.646], [2.24, 0.064, 4.01], [8.947, 7.63, 3.486], [0.534, 2.02, 2.572], [9.753, 1.224, 0.617], [8.048, 3.577, 10.679], [10.509, 2.993, 5.042], [6.344, 7.761, 4.06], [3.657, 1.565, 8.788], [1.488, 2.179, 10.621], [8.397, 7.673, 9.806], [10.511, 7.884, 0.972], [10.403, 9.787, 10.262], [2.184, 7.426, 0.874], [6.359, 10.777, 2.384], [3.389, 2.077, 5.958], [3.048, 7.945, 3.699]], "Sn": [[7.909, 6.584, 4.9], [5.93, 3.586, 10.763], [7.56, 9.21, 3.1], [4.942, 2.401, 7.368], [7.401, 4.249, 7.325], [7.799, 7.768, 7.837], [5.14, 7.87, 5.867], [6.233, 1.806, 2.357], [10.237, 2.269, 7.142], [8.42, 1.674, 10.214], [9.39, 10.188, 6.014], [8.837, 8.973, 0.181], [1.818, 6.732, 5.17], [10.418, 0.372, 2.537], [0.761, 3.896, 3.541], [2.815, 5.499, 0.53], [10.144, 6.478, 2.338], [1.025, 8.882, 0.086], [3.516, 1.512, 4.032], [5.792, 10.143, 0.549], [0.252, 0.577, 10.473], [8.493, 5.572, 10.289], [2.499, 3.235, 9.257], [6.61, 10.583, 8.464], [8.692, 3.583, 4.154], [1.218, 8.815, 7.529]]}}, "structure_relaxed_by_dft": {"cubic_cell_side_angstrom": 11.045, "positions_angstrom": {"Ga": [[0.625, 6.164, 8.902], [2.323, 3.514, 6.373], [5.951, 10.977, 5.272], [3.37, 10.76, 8.928], [2.762, 9.543, 4.617], [3.649, 7.932, 2.0]], "In": [[6.474, 5.827, 1.832], [2.399, 2.432, 1.413]], "O": [[8.678, 4.864, 5.735], [1.878, 10.463, 9.979], [2.991, 9.689, 7.513], [8.319, 9.777, 7.804], [4.608, 9.662, 5.098], [6.523, 6.435, 6.374], [4.365, 6.245, 1.626], [9.002, 3.464, 8.05], [0.828, 6.768, 7.128], [10.126, 1.366, 9.055], [6.39, 5.567, 10.777], [8.965, 1.077, 6.255], [4.083, 9.447, 1.166], [10.953, 10.223, 7.243], [3.531, 3.983, 7.681], [3.559, 6.761, 6.132], [10.293, 10.45, 4.232], [9.986, 4.482, 2.86], [5.53, 0.443, 6.986], [10.401, 5.456, 9.935], [7.888, 5.835, 8.369], [2.696, 3.203, 3.471], [7.351, 5.12, 3.593], [1.377, 8.669, 5.48], [6.419, 1.533, 0.31], [5.901, 3.637, 8.73], [0.802, 10.622, 1.276], [7.532, 10.111, 4.923], [0.676, 6.24, 3.539], [5.515, 1.417, 4.284], [7.515, 10.341, 10.444], [1.155, 7.91, 9.365], [4.126, 1.419, 2.04], [3.783, 3.708, 10.908], [6.252, 3.245, 6.095], [8.919, 7.89, 6.152], [5.986, 8.678, 7.593], [7.174, 1.384, 8.721], [8.985, 10.033, 1.937], [2.057, 5.204, 9.698], [8.115, 2.0, 3.143], [6.966, 8.432, 1.251], [5.01, 10.326, 9.715], [1.523, 4.445, 1.547], [1.617, 4.722, 5.266], [8.547, 6.097, 1.178], [5.892, 3.709, 1.759], [1.06, 2.915, 7.646], [2.234, 0.067, 3.995], [8.943, 7.618, 3.48], [0.535, 2.029, 2.559], [9.737, 1.218, 0.624], [8.038, 3.568, 10.677], [10.511, 2.982, 5.039], [6.337, 7.756, 4.067], [3.668, 1.569, 8.798], [1.482, 2.174, 10.609], [8.386, 7.672, 9.809], [10.513, 7.878, 0.969], [10.392, 9.785, 10.253], [2.198, 7.433, 0.856], [6.364, 10.773, 2.395], [3.398, 2.065, 5.953], [3.034, 7.927, 3.697]], "Sn": [[7.908, 6.576, 4.895], [5.92, 3.58, 10.753], [7.555, 9.195, 3.101], [4.952, 2.397, 7.365], [7.384, 4.276, 7.301], [7.814, 7.768, 7.842], [5.137, 7.846, 5.874], [6.234, 1.808, 2.363], [10.226, 2.267, 7.138], [8.404, 1.665, 10.212], [9.388, 10.191, 6.008], [8.835, 8.968, 0.19], [1.807, 6.73, 5.165], [10.409, 0.383, 2.538], [0.764, 3.892, 3.541], [2.816, 5.505, 0.519], [10.141, 6.468, 2.326], [1.026, 8.889, 0.084], [3.519, 1.505, 4.023], [5.793, 10.162, 0.555], [0.244, 0.579, 10.468], [8.476, 5.565, 10.288], [2.493, 3.232, 9.247], [6.613, 10.57, 8.465], [8.693, 3.577, 4.154], [1.218, 8.815, 7.524]]}}, "run_times": ["r²SCAN response to a field in our DFT code, 4 runs (98 to 103 atoms): 29 to 32 s each on one H100."]}